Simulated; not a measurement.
{"material": "amorphous Fe₅₃B₃₃Co₁₄", "nominal_atomic_percent": {"B": 33.0, "Co": 14.0, "Fe": 53.0}, "how_its_cells_were_made": "The learned potential PET-OMat-S 1.0 cooled 4 melts of about 100 atoms (starting temperature 2600 to 2800 K) at 71 to 76 K/ps, with its pressure corrected to DFT's, to 45% of their starting temperature, and then to 300 K in a few ps. VASP, in r²SCAN at one k-point, with collinear spin from a ferromagnetic start, then relaxed each glass's atoms and volume at 0 K. So fast a quench leaves more disorder than a real glass has, and the composition may really crystallise or unmix.", "cell": "Number 4 of 4. One cell's values scatter about the glass's.", "atoms_in_the_cell": {"B": 34, "Co": 14, "Fe": 54}, "structure": {"method": "A learned potential's quench, relaxed in r²SCAN by VASP.", "cubic_cell_side_angstrom": 9.87, "positions_angstrom": {"B": [[9.21, 1.01, 1.84], [6.34, 5.08, 0.97], [3.38, 4.09, 3.18], [0.59, 4.1, 0.39], [4.14, 6.78, 4.51], [5.7, 6.49, 5.33], [0.33, 2.06, 2.94], [9.34, 9.44, 7.21], [5.98, 5.16, 6.6], [9.87, 4.69, 8.33], [2.38, 2.52, 6.63], [4.33, 8.89, 0.48], [2.82, 4.38, 6.8], [4.46, 9.87, 4.13], [8.13, 6.46, 3.23], [7.68, 0.05, 2.22], [9.16, 5.42, 6.76], [2.58, 7.18, 8.32], [4.23, 9.6, 7.21], [5.84, 1.79, 0.85], [1.3, 6.46, 3.53], [1.04, 7.22, 5.27], [6.53, 3.38, 3.89], [4.86, 4.52, 0.21], [4.28, 2.58, 6.11], [7.6, 8.2, 2.75], [7.05, 1.6, 4.65], [8.57, 4.01, 5.89], [6.78, 7.43, 9.26], [2.21, 1.39, 9.28], [8.9, 0.8, 8.32], [6.01, 9.27, 7.33], [9.51, 6.99, 0.46], [3.02, 0.1, 3.19]], "Co": [[9.23, 7.55, 6.39], [0.98, 1.83, 4.85], [0.44, 0.34, 9.84], [2.86, 3.32, 4.94], [7.57, 6.74, 1.19], [6.99, 1.67, 7.89], [3.61, 1.57, 7.78], [5.45, 0.89, 6.03], [6.38, 9.67, 3.75], [3.26, 6.08, 2.79], [6.68, 7.2, 7.03], [7.67, 9.04, 8.48], [2.71, 0.13, 1.07], [5.09, 6.68, 0.75]], "Fe": [[1.08, 1.03, 7.45], [4.94, 8.42, 5.52], [4.72, 7.9, 8.41], [6.33, 8.84, 1.0], [0.59, 9.41, 5.47], [1.06, 0.12, 2.82], [6.51, 3.11, 5.98], [2.42, 5.62, 5.03], [0.62, 8.18, 8.64], [4.74, 0.73, 2.03], [1.27, 7.74, 1.82], [8.52, 4.9, 0.14], [2.56, 8.22, 6.52], [8.72, 3.11, 4.13], [9.63, 7.91, 3.7], [2.79, 9.32, 8.74], [1.89, 3.46, 8.57], [1.16, 5.94, 9.6], [1.34, 6.0, 7.18], [4.97, 3.65, 7.85], [7.8, 1.05, 0.28], [3.0, 0.69, 5.47], [7.46, 4.61, 2.55], [2.7, 4.49, 1.13], [8.84, 1.86, 6.34], [7.25, 5.19, 4.87], [4.24, 8.3, 2.56], [9.32, 2.7, 8.95], [8.77, 0.54, 3.93], [2.73, 2.15, 2.77], [4.87, 4.65, 4.64], [2.97, 7.36, 0.41], [0.7, 3.74, 6.36], [9.84, 5.68, 2.07], [6.67, 3.28, 9.79], [3.46, 5.32, 8.79], [8.63, 6.59, 8.43], [8.99, 8.77, 1.23], [7.61, 9.64, 6.04], [7.45, 7.67, 4.8], [4.12, 6.19, 6.74], [1.16, 4.03, 3.31], [4.88, 2.13, 4.1], [9.58, 5.61, 4.71], [5.9, 6.68, 3.09], [5.28, 0.5, 9.18], [3.91, 2.54, 0.18], [7.05, 1.95, 2.48], [9.01, 3.13, 1.59], [1.27, 2.28, 0.99], [7.75, 4.19, 7.73], [6.09, 5.61, 8.72], [2.47, 8.18, 4.12], [5.11, 3.59, 2.1]]}}, "density": {"method": "The volume that VASP's r²SCAN gave after the learned potential's quench.", "known_error": "Against 31 measured amorphous metals it was 3% high on average, and its root-mean-square error in a change was 9%.", "g_per_cm3": 7.27}}